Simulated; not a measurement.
{"formula": "La5Rh2In", "space_group": "I4/mcm", "property": "orbital make-up of the electronic states", "method": {"name": "r²SCAN, with Löwdin's projections of the states", "program": "our DFT code", "known_error": "In our tests on 61 crystals, our DFT code and VASP agreed within 0.05 eV on a centre and 1 point on a share nine times in ten, but another choice of orbitals often changes a share by 10 to 60% of itself, and typically moves a centre by 0.1 eV, or by 0.3 for an early metal's d and 0.7 for a metal's p."}, "notes": ["Our DFT code projects the states on free atoms' orbitals, made orthogonal by Löwdin's method, and our own script averages over energy, so counts and shares are approximate.", "A shell's centre is the mean energy of the middle 80% of its filled states, over all its element's atoms, and its marks are the means around their 10% and 90% points. Its count includes its share of the bonds, so a formally empty shell has one too.", "Energies are from the Fermi level, and states are counted down to −12 eV, or −17 for La 5d, In 5s and In 5p. A shell may have gaps between its marks, so its centre is a mean and needn't be a level. Weight in a distant band can pull a mark far out, and the centre too.", "Densities of states are of both spins, and are converged to about 5%, except beside narrow peaks and in dips. Those at the Fermi level are averaged over about 0.1 eV, so beside a steep edge they take in its tail.", "The rest of the states lies in shells that aren't named, such as most elements' outer s, or in no orbital, as between the atoms. Most metals' empty p shells aren't projected on, so their neighbours' counts and shares take in part of that weight.", "The d shell of La is wide enough to take in part of the neighbours' states, so its weight in the filled states and at the Fermi level can be too high.", "The f shell of La is empty in the free atom, so its count is mixed in from other states, and its weight in the filled states and at the Fermi level depends much on the projection.", "These states are calculated without spin–orbit coupling, which would split In 5p."], "caution": "The crystal's structure or ground state is in some doubt; see the notes after the results.", "structure": {"cell": {"a": 8.118, "c": 14.273}, "sites": [["La", "4c", 0, 0, 0], ["La", "16l", 0.1613, 0.6613, 0.1328], ["Rh", "8h", 0.3602, 0.8602, 0], ["In", "4a", 0, 0, 0.25]], "relaxed_in": "r²SCAN", "starting_structure": "a calculated one from the Alexandria database"}, "values": {"filled_shells": {"La 5d": {"electrons_per_atom": 2.1, "centre_eV": -1.76, "lower_mark_eV": -3.6, "upper_mark_eV": -0.2}, "La 4f": {"electrons_per_atom": 0.2, "centre_eV": -1.55, "lower_mark_eV": -3.0, "upper_mark_eV": -0.2}, "Rh 4d": {"electrons_per_atom": 8.3, "centre_eV": -2.56, "lower_mark_eV": -3.1, "upper_mark_eV": -1.8}, "In 5s": {"electrons_per_atom": 1.2, "centre_eV": -5.38, "lower_mark_eV": -5.6, "upper_mark_eV": -4.1}, "In 5p": {"electrons_per_atom": 2.3, "centre_eV": -1.15, "lower_mark_eV": -2.5, "upper_mark_eV": -0.3}}, "states_at_the_fermi_level_per_eV_per_atom": 0.85, "mean_states_per_eV_per_atom_in_ranges_from_the_fermi_level": {"−1.5 to 0 eV": 0.75, "−0.3 to 0 eV": 1.05, "0 to 0.3 eV": 0.9, "0 to 1.5 eV": 1.39}, "shares_at_the_fermi_level_percent": {"La 5d": 64, "In 5p": 10, "Rh 4d": 7, "La 4f": 7, "the rest": 13}, "states_at_the_fermi_level_per_eV_per_atom_of_its_element": {"La 5d": 0.87, "La 4f": 0.092, "Rh 4d": 0.23, "In 5s": 0.024, "In 5p": 0.65}}, "ground_state": {"method": "r²SCAN", "program": "our DFT code", "energy_above_hull_meV_per_atom": 14, "magnetic_order": "ferromagnetic"}, "notes_on_the_results": {"notes": ["Within 1.5 eV of the Fermi level the density of states, per eV and atom and averaged over about 0.1 eV, is highest (1.92) at +1.05 eV. Within 1.5 eV of the Fermi level it is lowest (0.42) at −0.55 eV.", "The remaining notes are on the crystal's structure and ground state.", "DFT often gives a metal weak moments that the real one lacks, so this one's may not be real."]}, "run_times": {"this_property": ["Our DFT code, r²SCAN single point with density of states (16 atoms, 5×5×5 k-mesh, 10×10×10 k-mesh for the density of states, spin-polarised): 2.1 min on 16 vCPUs (AMD EPYC)."]}}